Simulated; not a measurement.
{"formula": "TlPdNpTe3", "space_group": "P2_1/m", "property": "magnetic ground state among collinear orders", "method": {"name": "r²SCAN+rVV10", "program": "dft", "known_error": "On compounds of Ce, Yb and the actinides in our tests, it told rightly whether a magnet has a net moment or is an antiferromagnet in 29 of 41, and gave moments to 30 of 43 that have no magnetic order."}, "notes": ["The moments are spins alone, and a site's is that within a sphere whose radius is about 0.4 of its atom's shortest bond.", "A label such as Te1 counts that element's sites, in the structure's order.", "The values with spin–orbit coupling rest on a further run, with no atom moved and the spins started along c. All the others leave it out. A small change in an actinide's spin doesn't show that the coupling matters little.", "A partly filled 5f shell has several states in r²SCAN, and a calculation can end in one that is up to 0.1 eV per atom above the lowest, with another gap and another ranking of the magnetic orders. In our tests, r²SCAN's volumes for metals with moments on uranium, plutonium or americium ran from 6% too small to 15% too large.", "The moments on neptunium are the spins alone, without the orbital moment, which opposes the spin and is usually as large or larger. The real moments on neptunium, and their order, may be quite different, and in many such metals they vanish.", "DFT can miss strong correlation in the 5f bands of neptunium, so the real states at the Fermi level may be quite different.", "r²SCAN+rVV10 can give a metal moments that are too large, or that the real one lacks, and can choose the wrong order."], "caution": "Some of these results are doubtful; see the notes after them.", "structure": {"cell": {"a": 9.522, "b": 4.33, "c": 9.925, "beta": 109.83}, "sites": [["Tl", "2e", 0.1985, 0.25, 0.2301], ["Pd", "2e", 0.0904, 0.25, 0.5889], ["Np", "2e", 0.6838, 0.25, 0.1564], ["Te", "2e", 0.0996, 0.25, 0.8696], ["Te", "2e", 0.544, 0.25, 0.8259], ["Te", "2e", 0.7933, 0.25, 0.486]], "relaxed_in": "r²SCAN+rVV10", "starting_structure": "a calculated one from the Alexandria database"}, "values": {"magnetic_order": "antiferromagnetic", "kind_of_order_is_decided_in_this_method": true, "net_moment_μB_per_formula_unit": 0.0, "site_moments_μB": {"Pd": [0.07, -0.07], "Np": [3.55, -3.55], "Te1": [0.08, -0.08], "Te2": [0.14, -0.14], "Te3": [0.07, -0.07]}, "with_spin_orbit": {"sizes_of_spin_moments_μB": {"Np": 3.38}}, "without_it_on_the_same_k_points": {"sizes_of_spin_moments_μB": {"Np": 3.55}}, "list_of_orders": [{"order": "the ground state's order (spins opposed in none of the Np–Np pairs at 4.33 Å, none at 4.40 Å, all at 7.72 Å and none at 7.92 Å)", "energy_meV_per_magnetic_atom": -54}, {"order": "spins opposed in none of the Np–Np pairs at 4.33 Å, none at 4.40 Å, all at 7.72 Å and all at 7.92 Å", "energy_meV_per_magnetic_atom": -12.8}, {"order": "spins opposed in none of the Np–Np pairs at 4.33 Å, none at 4.40 Å, none at 7.72 Å and all at 7.92 Å", "energy_meV_per_magnetic_atom": -0.5}, {"order": "parallel spins", "energy_meV_per_magnetic_atom": 0}, {"order": "spins opposed in all of the Np–Np pairs at 4.33 Å, half at 4.40 Å, half at 7.72 Å and half at 7.92 Å", "energy_meV_per_magnetic_atom": 67}]}, "ground_state": {"method": "r²SCAN+rVV10", "program": "dft", "energy_above_hull_meV_per_atom": 96}, "notes_on_the_results": {"notes": ["By their coarse meshes of k-points, the list's energies can be several meV off.", "Spins are parallel out to 7.53 Å, and opposed in all of the Np–Np pairs at 7.72 Å and in none at 7.95 Å. The spins form (001) layers 2.9 to 6.4 Å apart, two up and two down.", "This is the lowest state found from nine collinear starts. The list's distances and energies, per Np, are from rougher runs with fewer k-points, on the structure relaxed from parallel spins. With the two compared states relaxed and with the full k-points, this state lies 12.2 meV per Np below parallel spins. The list leaves out further states, from +25 up.", "The list's differences are far larger than the final runs', so its states probably have other fillings of the orbitals, and those differences aren't couplings of the spins."]}}